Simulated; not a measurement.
{"formula": "NdIrSi", "space_group": "P2_13", "property": "Mössbauer parameters", "of": {"nucleus": "193Ir"}, "method": {"name": "r²SCAN", "program": "our DFT code", "known_error": "These runs use's own PAW data, which differ from the ground state's."}, "notes": ["Spin–orbit coupling is left out, which can move the gradients at and beside Ir. In our tests it moved some heavy elements' by next to nothing, and Bi's in Bi₂Se₃ by over half.", "The remaining notes are on the crystal's structure and ground state.", "Nd is calculated as trivalent, with its 4f electrons held in the core, so their moment and levels are left out. Its PAW file is pslibrary's, regenerated with an added f projector that was set by agreement with VASP.", "The ground state's values with spin–orbit coupling are our DFT code's without it, plus the changes that VASP finds in r²SCAN, since our DFT code can't add it with our PAW files that hold 4f electrons in the core."], "caution": "The crystal's structure or ground state is in some doubt; see the notes after the results.", "values": {"sites": {"Ir": {"isomer_shift_mm_per_s": 1.59, "quadrupole_splitting_mm_per_s": 5.02, "Vzz_1e21_V_per_m2": 32.5, "asymmetry": 0, "Vzz_axis": "along ⟨111⟩"}}}, "structure": {"cell": {"a": 6.332}, "sites": [["Nd", "4a", 0.1235, 0.1235, 0.1235], ["Ir", "4a", 0.4312, 0.4312, 0.4312], ["Si", "4a", 0.8374, 0.8374, 0.8374]], "relaxed_in": "r²SCAN", "starting_structure": "a calculated one from the Materials Project"}, "ground_state": {"method": "r²SCAN", "program": "our DFT code", "energy_above_hull_meV_per_atom": 0, "magnetic_order_without_4f_moments": "none"}, "notes_on_the_results": {"notes": ["The parameters are for atoms at rest. Velocities are for the γ ray of 73 keV. The splitting has the sign of eQVzz, for the ground level's tabulated quadrupole moment Q of +751 mb (Stone, IAEA, INDC(NDS)-0833, 2021).", "By Löwdin's projections in our DFT code, Ir's d orbitals hold 8.18 electrons, and dxy + dx²−y² − (dxz + dyz)/2 − dz² is −0.21, with z along the axis of Vzz. These counts move charge from anions to cations, so they compare only between sites with like neighbours, and to about 0.03 electron. A positive imbalance makes Vzz more positive, but uneven p orbitals, which aren't counted, often outweigh it.", "The isomer shift is against Ir metal, from the density at the nucleus by a straight line that is fitted to the measured shifts of 7 sites. So few sites make the known error itself unsure, and five of them are complex ions, which we calculated in salts of our own choice. Any hyperfine field from the 4f moments of Nd is left out.", "The remaining notes are on the crystal's structure and ground state.", "Learned potentials relaxed some other structures of this formula and put them higher, and DFT didn't calculate them, so one may still be lower."]}, "run_times": {"this_property": ["Our DFT code, r²SCAN single point with electric field gradients (12 atoms, 686 k-points): 67 s on 4 vCPUs (Intel Xeon).", "Our DFT code, r²SCAN single point with electric field gradients on a coarser k-mesh as a check (12 atoms, 432 k-points): 34 s on 4 vCPUs (Intel Xeon).", "Our DFT code, r²SCAN single point (12 atoms, 432 k-points): 33 s on 4 vCPUs (AMD EPYC).", "Together these used 8.9 vCPU-minutes."]}}